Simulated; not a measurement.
{"formula": "NaBa2Ni3O6", "space_group": "C2/m", "property": "magnetic ground state among collinear orders", "method": {"name": "r²SCAN+U (U = 2.4 eV on Ni)", "program": "dft", "known_error": "On oxides and halides with a U in our tests, it told rightly whether a magnet has a net moment or is an antiferromagnet in 158 of 184, missed measured ordered moments by 0.3 μB on average, and gave an order to 10 of 11 that really have none. Its competing phases and elements may have used any of our builds. Put on one zero, their energies agreed within 0.13 meV per atom in nine of ten, but about one magnetic run in fifty ended in another state."}, "notes": ["The moments are spins alone, and a site's is that within a sphere whose radius is about 0.4 of its atom's shortest bond.", "A label such as Ni1 counts that element's sites, in the structure's order.", "In our tests on oxides, the gap in r²SCAN with a U missed measured ones by 0.5 eV on average, and was about as often too wide as too narrow.", "With a U, an order of the d orbitals can distort a crystal far more than it really does."], "caution": "Some of these results are doubtful; see the notes after them.", "structure": {"cell": {"a": 8.275, "b": 11.229, "c": 8.228, "beta": 119.15}, "sites": [["Na", "4i", 0.1781, 0, 0.3458], ["Ba", "4g", 0, 0.2717, 0], ["Ba", "4h", 0, 0.2515, 0.5], ["Ni", "4i", 0.1926, 0, 0.9942], ["Ni", "4i", 0.2002, 0, 0.7126], ["Ni", "4i", 0.4959, 0, 0.2865], ["O", "8j", 0.0993, 0.1112, 0.8054], ["O", "8j", 0.1864, 0.388, 0.3666], ["O", "8j", 0.1969, 0.3899, 0.8179]], "relaxed_in": "r²SCAN+U (U = 2.4 eV on Ni)", "starting_structure": "a measured one from the Crystallography Open Database"}, "values": {"magnetic_order": "ferromagnetic", "kind_of_order_is_decided_in_this_method": false, "net_moment_μB_per_formula_unit": 1.0, "magnetisation_T": 0.07, "site_moments_μB": {"Ni1": 0.73, "Ni2": 0.19}, "list_of_orders": [{"order": "spins opposed in none of the Ni1–Ni1 pairs at 3.24 Å, all at 5.04 Å, half at 5.69 Å and all at 7.14 Å", "energy_meV_per_magnetic_atom": -0.3}, {"order": "spins opposed in none of the Ni1–Ni1 pairs at 3.24 Å, all at 5.04 Å, half at 5.69 Å and none at 7.14 Å", "energy_meV_per_magnetic_atom": -0.3}, {"order": "spins opposed in none of the Ni1–Ni1 pairs at 3.24 Å, none at 5.04 Å, all at 5.69 Å and all at 7.14 Å", "energy_meV_per_magnetic_atom": -0.2}, {"order": "spins opposed in none of the Ni1–Ni1 pairs at 3.24 Å, none at 5.04 Å, all at 5.69 Å and none at 7.14 Å", "energy_meV_per_magnetic_atom": -0.2}, {"order": "parallel spins", "energy_meV_per_magnetic_atom": 0}, {"order": "spins opposed in all of the Ni1–Ni1 pairs at 3.24 Å, all at 5.04 Å, none at 5.69 Å and none at 7.14 Å", "energy_meV_per_magnetic_atom": 1.6}]}, "ground_state": {"method": "r²SCAN+U", "program": "dft", "energy_above_hull_meV_per_atom": 5}, "notes_on_the_results": {"notes": ["By their coarse meshes of k-points, the list's energies can be several meV off.", "The crystal's relaxation began in space group Fmmm with 24 atoms in the primitive cell, and didn't keep that symmetry.", "The magnetic order is undecided, since the lowest states are too close to rank with confidence. One of them has opposed spins and no net moment, and the values are for another.", "No state is clearly lower than this one, of those found from 19 collinear starts. The list's distances and energies, per magnetic atom, are from rougher runs with fewer k-points, on the structure relaxed from parallel spins. With the full k-points, and relaxed only where that promised a gain, the best other state lies 0.3 meV per magnetic atom lower. That is so slight that parallel spins are shown by convention. The gap depends on the order: in r²SCAN+U and on the same k-points, another state, with opposed spins and no net moment, has a gap that is 0.08 eV wider. The list leaves out further states, from 0.0 up. The atoms that count as magnetic here are 1/3 of the Ni.", "The electrons with a U may settle in several states, and this is the lowest that a search found in this cell. The orbitals with a U have less symmetry than the starting structure, and the atoms were free to follow. A run that starts from free atoms' orbitals, with high parallel spins, ends instead in another insulating state. That lies 3 meV per atom above the lowest state that a search of the orbitals finds, with both on a starting guess that a learned potential had relaxed and DFT hadn't."]}}